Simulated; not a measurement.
{"formula": "CsRbHfF6", "space_group": "P-31c", "property": "Bader charges", "method": {"name": "r²SCAN, with Bader's analysis of the density", "program": "our DFT code", "known_error": "In our tests on over 100 crystals, our DFT code's and VASP's mean charges of an element differed by 0.01 e in the median, and by about 0.3 e at most, in perchlorates, where our DFT code's match a calculation with all the electrons."}, "notes": ["A Bader charge is not an oxidation state: in a salt it's usually smaller, and in an alloy it also counts how the atoms share the space.", "Our own script averages the atoms' charges, and gives any maximum of the density on a bond between two like atoms of a non-metal or metalloid to those atoms.", "The values leave out spin–orbit coupling.", "The remaining notes are on the crystal's structure and ground state.", "The gap of a halide in r²SCAN is typically 25 to 35% too narrow, by our tests."], "values": {"mean_charges_e": {"Cs": 0.95, "Rb": 0.93, "Hf": 2.89, "F": -0.79}, "mean_basin_volumes_Å3": {"Cs": 38.2, "Rb": 27.0, "Hf": 9.8, "F": 18.6}}, "structure": {"cell": {"a": 6.755, "c": 10.501}, "sites": [["Cs", "2b", 0, 0, 0], ["Rb", "2c", "1/3", "2/3", 0.25], ["Hf", "2d", "2/3", "1/3", 0.25], ["F", "12i", 0.0852, 0.4222, 0.6432]], "relaxed_in": "r²SCAN", "starting_structure": "a calculated one from the Alexandria database"}, "ground_state": {"method": "r²SCAN", "program": "our DFT code", "energy_above_hull_meV_per_atom": 41, "magnetic_order": "none"}, "notes_on_the_results": {"notes": ["The basins leave out 10% of the cell, where the density is under 0.001 electrons per bohr³."]}, "run_times": {"this_property": ["Our DFT code, r²SCAN single point with Bader charges (18 atoms, 144 k-points): 24 s on 4 vCPUs (AMD EPYC)."]}}